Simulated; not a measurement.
{"formula": "MnGe6Se8", "space_group": "R-3", "property": "relaxed structure and formation energy", "method": {"name": "r²SCAN+rVV10", "program": "dft", "known_error": "On layered crystals in our tests, it missed measured formation enthalpies by 0.08 eV per atom and volumes by 1.9% on average. Its competing phases and elements may have used any of our builds. Put on one zero, their energies agreed within 0.13 meV per atom in nine of ten, but about one magnetic run in fifty ended in another state."}, "notes": ["A learned potential took the relaxation's first steps, and DFT finished it. No distortion of lower symmetry was looked for, except any that an order of spins or orbitals brings, so the crystal may be unstable against one.", "The hull is built from a list of measured and predicted phases of these elements, in the same method. Most of those were relaxed by a learned potential and then loosely by DFT, which in a few left the potential's cell as it was.", "In our tests the cohesive energies of 22 transition metals missed by 0.4 eV per atom on average, and a compound carries its elements' errors in proportion.", "A label such as Se1 counts that element's sites, in the structure's order.", "Our list of phases has no other structure of this formula, so none was compared.", "r²SCAN+rVV10 can choose the wrong magnetic order, or give one to a crystal that really has none."], "caution": "Some of these results are doubtful; see the notes after them.", "values": {"formation_energy_eV_per_atom": -0.236, "energy_above_hull_meV_per_atom": 110, "cohesive_energy_eV_per_atom": 3.53, "band_gap_eV": 0.14, "gap_is_direct": false, "least_direct_gap_eV": 0.16, "density_g_per_cm3": 5.04, "volume_Å3_per_atom": 24.65, "magnetic_order": "ferromagnetic", "kind_of_order_is_decided_in_this_method": true, "net_moment_μB_per_formula_unit": 3.0, "dimensions_of_bonding": 2, "is_polar": false, "nearest_neighbours_Å": {"Ge–Se": 2.51, "Mn–Se": 2.55}, "neighbours": {"Mn": "6 Se at 2.55 Å [MnSe₆ octahedron]", "Ge": "3 Se (1 at 2.51, 1 at 2.54 and 1 at 2.57 Å) and 1 Ge at 2.79 Å [GeSe₃, with angles of 88, 98 and 104°]", "Se1": "3 Ge at 2.54 Å", "Se2": "2 Ge at 2.51 and 2.57 Å and 1 Mn at 2.55 Å"}, "shortest_distances_of_other_pairs_Å": {"Mn–Ge": 3.55}, "lowest_mixture_of_other_formulas": [{"formula": "GeSe", "space_group": "R-3m", "share_of_atoms": 0.667, "formation_energy_eV_per_atom": -0.242, "structure_is_from": "Alexandria"}, {"formula": "GeSe2", "space_group": "I-42d", "share_of_atoms": 0.2, "formation_energy_eV_per_atom": -0.301, "structure_is_from": "the Materials Project"}, {"formula": "MnSe", "space_group": "P6_3/mmc", "share_of_atoms": 0.133, "formation_energy_eV_per_atom": -0.93, "structure_is_from": "the Materials Project"}], "energy_above_that_mixture_meV_per_atom": 110}, "structure": {"cell": {"a": 9.077, "c": 15.545}, "sites": [["Mn", "3a", 0, 0, 0], ["Ge", "18f", 0.0018, 0.2446, 0.366], ["Se", "6c", 0, 0, 0.2862], ["Se", "18f", 0.03, 0.7823, 0.0904]], "relaxed_in": "r²SCAN+rVV10", "before_relaxation": {"source": "a calculated one from the Alexandria database", "space_group": "R-3", "cell": {"a": 9.178, "c": 16.476}, "sites": [["Mn", "3a", 0, 0, 0], ["Ge", "18f", 0.0005, 0.2472, 0.3658], ["Se", "6c", 0, 0, 0.291], ["Se", "18f", 0.0284, 0.7859, 0.0859]]}}, "notes_on_the_results": {"notes": ["Through its 6 Se, Mn shares edges with 6 Ge. Through its 3 Se, Ge shares an edge with 1 Mn, and corners with 4 Ge (Ge–Se–Ge 92 to 98°).", "The strongest bonds, judged by their lengths, form layers, and the shortest contact between those is Ge–Se at 3.55 Å.", "The formation energy is relative to antiferromagnetic δ-Mn (lower in r²SCAN+rVV10 than its usual form), diamond Ge and trigonal Se.", "The GeSe in the mixture lies 29 meV per atom below a measured form, which is in space group Pnma (COD 1528768).", "The band gap is indirect, from the zone-boundary point k = (0, 0, 1.5) to the zone-boundary point k = (0, 0.5, 1). Both edges of the gap belong to the majority spin. The least direct gap within one spin lies at the zone-boundary point k = (0, 0, 1.5). Here k is in the reciprocal axes of the conventional cell.", "Calculated moments can open a gap as narrow as this crystal's in one that is really a metal, as r²SCAN's do in TaSe₂, though a real gap may also be wider."]}, "run_times": {"relaxation_and_ground_state": ["The learned potential PET-OMat, first guess at the structure, which DFT may not use (15 atoms): 8 s on 4 vCPUs (Intel Xeon).", "r²SCAN+rVV10 single point (15 atoms, 3×3×3 k-mesh, spin-polarised): 18 s on 4 vCPUs (AMD EPYC).", "r²SCAN+rVV10 single point, 7 runs (spin-polarised): from 5 s (15 atoms, 50 k-points, light settings) to 42 s (60 atoms, 16 k-points, light settings) on 16 vCPUs (AMD EPYC), summing to 2.0 min.", "r²SCAN+rVV10 relaxation, 6 runs (spin-polarised): from 7 s (15 atoms, 50 k-points, 2 steps) to 3.2 min (60 atoms, 32 k-points, 4 steps) on 16 vCPUs (AMD EPYC), summing to 4.7 min.", "r²SCAN+rVV10 single point with band energies, 2 runs (15 atoms, 128 k-points, spin-polarised): 17 s (bands at 12 k-points) and 30 s (bands at 71 k-points) on 16 vCPUs (AMD EPYC).", "Together these used 2.0 vCPU-hours."]}}